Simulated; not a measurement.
{"formula": "Zr2B", "space_group": "C2/m", "property": "relaxed structure and formation energy", "method": {"name": "r²SCAN", "program": "dft", "known_error": "On alloys and other crystals with few anions or none in our tests, it missed measured formation enthalpies by 0.05 eV per atom and volumes by 1.5% on average. Its competing phases and elements may have used any of our builds. Put on one zero, their energies agreed within 0.13 meV per atom in nine of ten, but about one magnetic run in fifty ended in another state."}, "notes": ["A learned potential took the relaxation's first steps, and DFT finished it. No distortion of lower symmetry was looked for, except any that an order of spins or orbitals brings, so the crystal may be unstable against one.", "The hull is built from a list of measured and predicted phases of these elements, in the same method. Most of those were relaxed by a learned potential and then loosely by DFT, which in a few left the potential's cell as it was.", "In our tests the cohesive energies of 22 transition metals missed by 0.4 eV per atom on average, and a compound carries its elements' errors in proportion.", "The states at the Fermi level are averaged over about 0.1 eV.", "A label such as Zr1 counts that element's sites, in the structure's order."], "caution": "Some of these results are doubtful; see the notes after them.", "values": {"formation_energy_eV_per_atom": -0.473, "energy_above_hull_meV_per_atom": 59, "cohesive_energy_eV_per_atom": 6.33, "band_gap_eV": 0.0, "states_at_fermi_level_per_eV_per_atom": 0.59, "unenhanced_sommerfeld_coefficient_mJ_per_K2_per_mol_of_atoms": 1.38, "density_g_per_cm3": 6.31, "volume_Å3_per_atom": 16.95, "magnetic_order": "none", "dimensions_of_bonding": 3, "is_polar": false, "nearest_neighbours_Å": {"B–B": 1.89, "Zr–B": 2.52}, "neighbours": {"Zr1": "3 B (2 at 2.52 and 1 at 2.54 Å) and 11 Zr at 3.11 to 3.50 Å", "Zr2": "4 B (1 at 2.52, 2 at 2.56 and 1 at 2.84 Å) and 11 Zr at 3.07 to 3.50 Å", "B": "2 B at 1.89 Å (119° apart) and 7 Zr at 2.52 to 2.84 Å"}, "lowest_mixture_of_other_formulas": [{"formula": "ZrB2", "space_group": "P6/mmm", "share_of_atoms": 0.5, "formation_energy_eV_per_atom": -1.063, "structure_is_from": "the Materials Project"}, {"formula": "Zr", "share_of_atoms": 0.5}], "energy_above_that_mixture_meV_per_atom": 59}, "structure": {"cell": {"a": 12.649, "b": 3.265, "c": 5.008, "beta": 100.37}, "sites": [["Zr", "4i", 0.0805, 0, 0.2987], ["Zr", "4i", 0.3424, 0, 0.164], ["B", "4i", 0.2656, 0, 0.595]], "relaxed_in": "r²SCAN", "before_relaxation": {"source": "a calculated one from the Alexandria database", "space_group": "C2/m", "cell": {"a": 12.683, "b": 3.259, "c": 5.014, "beta": 100.39}, "sites": [["Zr", "4i", 0.0809, 0, 0.2976], ["Zr", "4i", 0.3429, 0, 0.1645], ["B", "4i", 0.2649, 0, 0.594]]}}, "notes_on_the_results": {"notes": ["The formation energy is relative to ω-Zr (lower in r²SCAN than its usual form) and α-rhombohedral B.", "Another structure of this formula, one from Alexandria in space group R-3m, lies 27 meV per atom below the crystal. That structure has a formation energy of −0.500 eV per atom and 17.0 Å³ per atom, and is listed with 6 atoms in its primitive cell. On its own mesh of k-points, that structure's gap is zero in r²SCAN.", "No lower state came from starting with parallel spins."]}, "run_times": {"relaxation_and_ground_state": ["The learned potential PET-MAD, first guess at the structure, which DFT may not use (6 atoms): 9 s on 4 vCPUs (Intel Xeon).", "r²SCAN single point, 5 runs (6 atoms): from 8 s (360 k-points, light settings) to 21 s (960 k-points) on 4 vCPUs (AMD EPYC), summing to 61 s.", "r²SCAN relaxation (6 atoms, 392 k-points, 7 steps): 9 s on 16 vCPUs (AMD EPYC).", "r²SCAN single point with band energies (6 atoms, 540 k-points, bands at 619 k-points): 8 s on 16 vCPUs (AMD EPYC).", "Together these used 9.2 vCPU-minutes."]}}